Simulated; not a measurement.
{"formula": "Y2CoNiSi4", "space_group": "Amm2", "property": "Bader charges", "method": {"name": "r²SCAN, with Bader's analysis of the density", "program": "our DFT code", "known_error": "In our tests on over 100 crystals, our DFT code's and VASP's mean charges of an element differed by 0.01 e in the median, and by about 0.3 e at most, in perchlorates, where our DFT code's match a calculation with all the electrons."}, "notes": ["Sites are numbered by element in the order of the structure's list, and are given only where an element's atoms differ by 0.05 e or more.", "A Bader charge is not an oxidation state: in a salt it's usually smaller, and in an alloy it also counts how the atoms share the space.", "Our own script averages the atoms' charges, and gives any maximum of the density on a bond between two like atoms of a non-metal or metalloid to those atoms.", "Electrons between the atoms, as in an electride, count as an atom's unless the density has a maximum there."], "values": {"mean_charges_e": {"Y": 1.69, "Co": -1.06, "Ni": -1.01, "Si": -0.33}, "charges_of_unlike_sites_e": {"Si1": 0.1, "Si2": -0.73, "Si3": -0.78, "Si4": 0.11}, "mean_basin_volumes_Å3": {"Y": 14.6, "Co": 15.0, "Ni": 15.1, "Si": 17.4}}, "structure": {"cell": {"a": 3.969, "b": 4.017, "c": 16.177}, "sites": [["Y", "2a", 0, 0, 0], ["Y", "2b", 0.5, 0, 0.2149], ["Co", "2a", 0, 0, 0.7886], ["Ni", "2b", 0.5, 0, 0.4299], ["Si", "2a", 0, 0, 0.3567], ["Si", "2a", 0, 0, 0.6513], ["Si", "2b", 0.5, 0, 0.5678], ["Si", "2b", 0.5, 0, 0.8564]], "relaxed_in": "r²SCAN", "starting_structure": "a calculated one from the Open Quantum Materials Database"}, "ground_state": {"method": "r²SCAN", "program": "our DFT code", "energy_above_hull_meV_per_atom": 0, "magnetic_order": "none"}, "run_times": {"this_property": ["Our DFT code, r²SCAN single point with Bader charges (8 atoms, 672 k-points): 49 s on 4 vCPUs (AMD EPYC)."]}}